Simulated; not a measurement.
{"film": "amorphous InGaZnO₄ (cooled at 3 K/ps)", "defect": "one added F", "series": "Added F atoms in amorphous InGaZnO₄ (cooled at 3 K/ps), from site to site", "method": "Plane-wave PAW DFT in our DFT code, at the one k-point (¼, ¼, ¼) and at the film's own fixed lattice. r²SCAN found the structures, with the middle of a smooth cutoff at 330 eV in the searches and then at 540 eV. HSE06, DD-PBE0 and HISS are single points at those structures, at 510 eV. DD-PBE0 has 1/ε∞ = 0.275 of exact exchange, by the film's calculated ε∞, and HISS is a double range-separated hybrid. An even number of electrons was relaxed without spin, and then tested for a lower magnetic state in r²SCAN, but not in the hybrids. \"HSE06, relaxed\" is no single point, but has each structure converged again in HSE06. At each charge DFT relaxed starting structures about the site. Where a first round of those gave a form of the wanted sort, with an even number of electrons, a learned potential proposed more. The lowest form of that sort was taken, which needn't be the lowest in the cell. Where hops were searched, it then settled, step by step, into any lower minimum that it reaches with its charge kept, either over less than 0.2 eV or, if that minimum is no hop away, by a way no higher than its lowest hop. The film wasn't annealed about it. Only the ion F⁻ was searched, between the film's atoms or in the place of an O that it pushes out. The first starts lay within about 3.5 Å of the chosen O, and were followed wherever they relaxed to. A formation energy has the Fermi level at the same method's conduction edge, counts F from ½F₂ at rest, and has Kumagai and Oba's correction for a charge's images. The edges are from a 2×2×2 mesh through Γ. Electrons that spread over more than a quarter of the atoms are the band's, and give no value. Atoms' charges and spins, lengths and harmonic wavenumbers are r²SCAN's, the last with all but the defect's own atoms held. A free energy adds the ideal gases, those atoms' modes and an O₂'s spin states, less the chosen O's three modes for each O of the film that those atoms include or replace, and no other change in the film's vibrations or edges. To see whether the glass itself had relaxed, each of r²SCAN's forms was undone and relaxed, which can miss a gain. A form one hop away wasn't, and may include one. It's the end of a hop that was recorded, and others may end lower. In, Ga and Zn count as bonded to O, F or N within 2.65, 2.35 and 2.5 Å, and to Cl within 0.35 more. Two anions are bonded within 2.1 Å, or 2.3 with Cl. A metal's count of O leaves out an added O₂. Its bond to O is broken or made if it passes that length by 0.15 Å on both sides. Coordinates are in Å from the middle of the defect's anions, or from the O that has most of a lone hole, as are a form's distances to the chosen site and to other forms. The film's change leaves out any atom that is added or taken out, with its bonds.", "film's_making": "The film is modelled by 8 cubic, periodic and stoichiometric cells of 168 atoms, with no surface and no hydrogen of their own. A learned potential cooled each from a melt, at 3 K/ps from 1,900 to 700 K, at no pressure. r²SCAN relaxed the cells to zero pressure, though a cube keeps a shear stress of about 1 GPa, and aged them: it put a vacancy (neutral, and +2) or a proton at each O, or a hydride beside each metal atom, relaxed, undid that and relaxed again, and kept any form that was over 0.04 eV lower with no O–O or metal–metal bond. A wider search can still find lower ones. A sputtered or ALD film isn't made so, and its structure may differ.", "known_errors": "At 30 sites of ten such defects in three compositions, r²SCAN's search was repeated with up to twice the starts and other random shakes. Of their 55 forms, 51 kept their energy within 0.05 eV. The other four differed by 0.3 to 0.5 eV (20 to 35% of r²SCAN's mean gap), two each way, so a search can miss a lower form. In cells four times as large, relaxed again in r²SCAN at the lower cutoff and with no new search, 55 formation energies moved by 0.13 eV, and 39 levels by 0.12 (root mean squares; both about 9% of that gap). Those of charged added O, of two holes and of two trapped electrons moved by up to 0.5. At the same structures, 16 r²SCAN levels differed in VASP by 0.04 eV, and 47 formation energies by 0.08 (root mean squares; 3 and 6% of that gap).", "lab_check": "No energy or level of this defect in an amorphous film was compared with a measurement, so those and their trends with composition are unchecked. In crystals, the enthalpies of making ZnF₂ and GaF₃ from their metals' oxides and F₂, with O₂ given off, were compared with measured ones, at 298 K and with r²SCAN's harmonic modes. HSE06's were 2.5% off (0.05 eV for each F; a root mean square), within our bar of 0.2 eV, r²SCAN's and DD-PBE0's 3%, and HISS's 6%. HSE06's gap of amorphous InGaZnO₄ is 21% under measured ones, and DD-PBE0's and HISS's are 8 to 9% over.", "cell": {"atoms": "In24 Ga24 Zn24 O96", "side_Å": 12.76, "film's_density_g/cm³": 5.88}, "site": "cell 4, site 88, an O that was chosen at random, apart from its cell's others", "cell's_gap_eV": {"r²SCAN": 1.55, "HSE06": 2.65, "DD-PBE0": 3.59, "HISS": 3.59, "HSE06, relaxed": 2.69}, "calculated_static_permittivity_in_the_correction": 12.8, "charges": [{"charge": "−1", "starting_structures": "54", "it_is": "a fluoride ion", "its_anions": [{"atom": "F", "its_metals_(and_how_many_O_each_has)": "Zn at 1.91 Å (3 O), Ga at 2.09 Å (4 O)", "Bader_charge_e": -0.8}], "from_the_chosen_site_Å": 3.0, "film's_change": {"furthest_move": "Zn by 1.34 Å", "move_over_0.5_Å": "5 Zn and 1 O", "bonds_broken": "7 Zn–O", "bonds_made": "1 In–O and 6 Zn–O"}, "atoms_within_3.5_Å_xyz": "F 0.00 0.00 0.00; Zn 0.75 -1.54 -0.83; Ga -0.51 2.01 -0.25; O -0.69 -0.48 2.44; O -2.35 1.11 -0.02; O 0.91 1.94 -1.52; Ga -2.37 -0.25 -1.24; O -1.06 -0.01 -2.52; O -0.11 2.35 1.50; Ga 2.44 1.05 -1.06; O 2.64 0.82 0.75; In 0.93 0.85 2.65; O 2.18 -0.59 -1.95; Zn -2.27 0.55 1.87; O -2.40 -1.83 -0.34; O 2.18 -2.34 0.28; O -0.17 -2.66 -2.08", "its_own_atoms'_wavenumbers_cm⁻¹": [425, 285, 194], "formation_energy_eV": {"r²SCAN": -3.02, "HSE06": -3.0, "DD-PBE0": -3.45, "HISS": -3.71, "HSE06, relaxed": -3.02}, "of_which_the_images'_correction_in_r²SCAN_eV": 0.1, "to_add_for_a_free_energy_eV": {"against": "1 bar of F₂"}}], "notes": ["At charge −1, this is the form into which it settled while its hops were searched, 0.28 eV under the first search's lowest in r²SCAN.", "At charge −1, the film doesn't go back once the defect is undone, but in r²SCAN stays 0.26 eV over where it began."], "note_on_the_runs": "A run of rough relaxations has up to four, with the time of all and the steps of the longest.", "run_times": ["rough r²SCAN relaxations of a search, in our DFT code, 19 runs (168 to 169 atoms): 101 to 1,906 s each on 4 vCPUs (AMD EPYC, Intel Xeon).", "relaxations with a learned potential, and not DFT (169 atoms): 7 s on one shared H100.", "r²SCAN relaxation and single point, in our DFT code, 5 runs (168 to 169 atoms): 196 to 355 s each on 8 vCPUs (AMD EPYC, AMD EPYC 9755, Intel Xeon).", "single points in HSE06, DD-PBE0, HISS, with the search for lower states, in our DFT code, 2 runs (169 atoms): 40 to 88 s each on one H100.", "HSE06 relaxation and single point, in our DFT code, 2 runs (169 atoms): 22 to 26 s each on one H100.", "r²SCAN force constants by finite differences, in our DFT code, 3 runs (168 to 169 atoms): 191 to 284 s each on 8 vCPUs (AMD EPYC, AMD EPYC 9755).", "the molecule F₂ in each method, with its modes, in our DFT code (2 atoms): 213 s on 8 vCPUs (Intel Xeon).", "rough r²SCAN relaxations of a search, in our DFT code (168 atoms): 49 s on 8 vCPUs (AMD EPYC).", "single points in HSE06, DD-PBE0, HISS, with the search for lower states, in our DFT code (168 atoms): 43 s on one H200.", "HSE06 relaxation and single point, in our DFT code (168 atoms): 19 s on one H200.", "single points in r²SCAN, HSE06, DD-PBE0, HISS, with the search for lower states, in our DFT code (168 atoms): 173 s on one H200.", "single points in HSE06, with the search for lower states, in our DFT code (168 atoms): 38 s on one H200."]}